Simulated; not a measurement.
{"formula": "CaMgZnF6", "space_group": "P-31c", "property": "band gap", "method": {"name": "HSE06, without phonons or spin–orbit coupling, but for the values that name the coupling", "program": "dft"}, "notes": ["HSE06's band edges were sought on its k-mesh, at points where the ground state's bands lie at or near their edges, and where its own levels pointed to a narrower gap. So a place that symmetry doesn't fix is usually taken from those bands, and is only rough.", "Coordinates of k are in the reciprocal axes of the conventional cell."], "structure": {"cell": {"a": 5.21, "c": 9.728}, "sites": [["Ca", "2b", 0, 0, 0], ["Mg", "2c", "1/3", "2/3", 0.25], ["Zn", "2d", "2/3", "1/3", 0.25], ["F", "12i", 0.0066, 0.3568, 0.1385]], "relaxed_in": "r²SCAN", "starting_structure": "a calculated one from the Alexandria database"}, "values": {"band_gap_eV": 8.09, "gap_type": "indirect, but nearly direct", "valence_top_at": "near k = (0.66, −0.33, 0.49)", "conduction_bottom_at": "Γ", "least_direct_gap_eV": 8.11, "least_direct_gap_at": "Γ", "band_gap_with_spin_orbit_eV": 8.08}, "ground_state": {"method": "r²SCAN", "program": "dft", "energy_above_hull_meV_per_atom": 21, "band_gap_eV": 6.35, "magnetic_order": "none"}, "notes_on_the_results": {"notes": ["The gap with spin–orbit coupling is HSE06's, less the 0.01 eV that the coupling takes from the gap in r²SCAN on this structure."], "on_the_method": {"known_error": "In our tests on 19 halides to which it gave over 6 eV, HSE06 was 2 eV narrower than the measured gap on average."}}, "run_times": {"this_property": ["HSE06 single point with band energies (18 atoms, 32 k-points, bands at 1 k-point): 20 s on 16 vCPUs (AMD EPYC).", "r²SCAN+SOC single point with band energies (18 atoms, 48 k-points, with a search for the band edges over many further k-points): 13 s on 16 vCPUs (AMD EPYC).", "Together these used 8.8 vCPU-minutes.", "Of these, the runs added for a study of the band edges with spin–orbit coupling (methods run: r²SCAN+SOC) used 3.5 vCPU-minutes.", "A calculation may also rest on runs that weren't added for it."]}}